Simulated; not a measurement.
{"formula": "KGdS2", "space_group": "R-3m", "property": "surface energy and band edges", "of": {"face": "(1 0 -1 1)", "termination": "half a plane of K, with S at 0.82 Å beneath it as cut"}, "method": {"name": "r²SCAN+rVV10 on a slab, with HSE06 for the band edges that are marked so", "program": "dft", "known_error": "Magnets with a gap are untested, and on ten faces of other crystals ionisation energies were on average 0.8 eV too low in r²SCAN and 0.4 eV off in HSE06, and up to 1.7 and 1.1 too low."}, "notes": ["The slab was started in the crystal's magnetic order, and no other was tried at the face.", "The band edges are the crystal's own, and leave out the face's states in the gap.", "The moments are sizes, for each element's outermost atoms, however deep those lie. Each is within a sphere whose radius is about 0.4 of its atom's shortest bond, so a change in that bond at the face changes the value by that alone.", "The cut leaves half of one plane on each side, and a face that ends in a whole plane can have very different values.", "The cut breaks 10.0 K–S (3.18 Å) and 6.7 Gd–S (2.79 Å) bonds per nm², for the two new faces together.", "The slab's atoms weren't shaken in DFT, so any distortion that orders the orbitals at the face may have been missed. In our tests with a U on six faces whose ions have a choice of orbitals, shaking lowered two surface energies, by 12 and 23%.", "The slab is bare and stoichiometric. A learned potential (PET-OMat, with Tb for Gd) chose its cut and starting positions, from which r²SCAN+rVV10 relaxed it, with its middle held. A reconstruction may have been missed.", "The remaining notes are on the crystal's structure and ground state.", "The gap in r²SCAN+rVV10 is typically 20 to 30% too narrow, by our tests.", "r²SCAN+rVV10 can choose the wrong magnetic order, or give one to a crystal that really has none."], "structure": {"cell": {"a": 4.07, "c": 21.799}, "sites": [["K", "3a", 0, 0, 0], ["Gd", "3b", 0, 0, 0.5], ["S", "6c", 0, 0, 0.2353]], "relaxed_in": "r²SCAN+rVV10", "starting_structure": "a measured one from the Crystallography Open Database", "slab": {"atoms": 40, "thickness_A": 17.4, "surface_cell": {"a": 7.64, "b": 8.14, "gamma": 105.5}}}, "values": {"surface_energy_J_per_m2": 0.77, "ionisation_energy_eV": 4.77, "electron_affinity_eV": 2.12, "ionisation_energy_hse06_eV": 5.11, "electron_affinity_hse06_eV": 1.88, "gap_at_face_eV": 2.51, "filled_surface_states_above_valence_top_eV": 0.14, "tensile_surface_stress_averaged_over_directions_N_per_m": 0.3, "outer_atoms_move_out_from_slab_middle_A": {"K": 0.06}, "moment_within_spheres_of_topmost_atoms_μB": {"Gd": 6.96}, "their_moment_within_spheres_in_the_crystal_μB": {"Gd": 6.97}}, "ground_state": {"method": "r²SCAN+rVV10", "program": "dft", "energy_above_hull_meV_per_atom": 0, "magnetic_order": "antiferromagnetic"}, "notes_on_the_results": {"notes": ["The remaining notes are on the crystal's structure and ground state.", "An estimate puts this formula's other structure higher. It rests on a stored DFT result in the DFT code's r²SCAN, shifted by a fit to the scale of the DFT code's r²SCAN+rVV10. Only the shift depends on a structure that a learned potential relaxed."]}, "run_times": {"this_property": ["The learned potential PET-OMat, first guess at the structure, which DFT may not use (8 atoms): 10 s on 4 vCPUs (AMD EPYC).", "The learned potential PET-OMat, screening and relaxations of candidate slabs, 3 runs (at most 96 atoms): from 34 s (1 face) to 2.7 min (13 faces) on 16 vCPUs, summing to 4.0 min.", "r²SCAN+rVV10 relaxation in a fixed cell, 6 runs (spin-polarised, cell with vacuum): from 30 s (24 atoms, 8 k-points, 4 steps) to 56 s (40 atoms, 6 k-points, 4 steps) on 16 vCPUs (AMD EPYC), summing to 4.3 min.", "r²SCAN+rVV10 single point, 10 runs (spin-polarised): from 6 s (16 atoms, 36 k-points) to 51 s (48 atoms, 9 k-points, cell with vacuum) on 16 vCPUs (AMD EPYC), summing to 4.8 min.", "r²SCAN+rVV10 single point, 2 runs (8 atoms, spin-polarised): 19 s (75 k-points) and 22 s (63 k-points) on 4 vCPUs (Intel Xeon).", "r²SCAN+rVV10 single point with band energies, 3 runs (spin-polarised, cell with vacuum): from 92 s (32 atoms, 15 k-points, bands at 26 k-points) to 1.9 min (48 atoms, 9 k-points, bands at 16 k-points) on 16 vCPUs (AMD EPYC), summing to 5.3 min.", "r²SCAN+rVV10 single point with band energies (8 atoms, 45 k-points, bands at 1 k-point, spin-polarised): 17 s on 4 vCPUs (Intel Xeon).", "HSE06 single point with band energies (8 atoms, 45 k-points, bands at 3 k-points, spin-polarised): 25 s on 16 vCPUs (AMD EPYC).", "HSE06 single point, 3 runs (spin-polarised, cell with vacuum): from 82 s (24 atoms, 4 k-points) to 1.7 min (32 atoms, 4 k-points) on 16 vCPUs (AMD EPYC), summing to 4.5 min.", "Together these used 6.3 vCPU-hours.", "These runs were for 3 cuts of its faces together."]}}